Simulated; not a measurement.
{"step": "OCHCC(O)O* → CHCC(O)O* + O*", "face": "Ir(100)", "about": "Part of a network of reactions for the thermal atomic layer deposition of Ir on itself. The slab was cut from the crystal at rev-vdW-DF2's lattice (a = 3.859 Å), and is 7.7 Å thick, with its lowest 60% of atoms held. In rev-vdW-DF2 its surface energy is 22% above that of the lowest face that was tried, (111). In rev-vdW-DF2's tests of this slab with Cl, CO and an adatom, a finer k-mesh than the energies' moved an energy of adsorption by up to 0.009 eV (0.5%), a wider cell (where the site was the same) by 0.02 eV (0.9%), and more held layers by 0.06 eV (3.3%), where the percentages are of those energies' mean size. This face is as it was cut. A real clean Ir(100) takes on a denser, nearly hexagonal top layer, which many adsorbates undo, and which wasn't calculated.", "method": "Plane-wave PAW DFT in our DFT code. rev-vdW-DF2 made the structures and vibrations, from starts that learned potentials proposed, and r²SCAN+rVV10, optB88-vdW and RPBE are single points on those structures. optB88-vdW is close kin to rev-vdW-DF2, so their agreement shows little, and RPBE has no dispersion, so it binds large fragments too weakly. A star marks what is adsorbed. Each fragment is alone in its cell on a clean face, where a film that grows is crowded and rough. Energies are electronic, with no zero-point energy unless they say so. The slab is Ir80, with its lowest 48 atoms held, in a cell of 1.19 nm² by 25 Å, with a dipole correction. Its k-mesh is 2×2 shifted for structures and 3×3 shifted for energies, which are extrapolated from a Gaussian smearing of 0.2 eV. Each energy had a search for lower electronic states. rev-vdW-DF2's also tested for a magnet, and the other methods have spin only where it found one. Wavenumbers are with the slab held still, so by the reduced mass the stretch of a bond to one of its atoms is too low, by up to about half where that atom is much the lighter. Reactants and products are each at their lowest found, and apart, from runs that aren't among those timed here. Atoms count as bonded within 1.22 times the sum of their covalent radii plus 0.1 Å, and hollows of different stacking aren't told apart.", "search": "The learned potential PET-MAD began 18 scans and 40 guesses with the bonds half made, and refined the lowest, which it also tried at 24 other places. Another learned potential climbed from 32 copies of the lowest tops. DFT tried 3 of the lowest paths, and a lower one may exist. Moves between sites and conformers are taken to be faster than the step. One calculator jumped between all these structures, which is the likely cause of any warning on its trajectory's energy.", "known_errors": ["Against 15 barriers of small molecules on Ru, Rh, Ir and NiAl, derived from measurements (three are those of functionals that match molecular beams, one of them RPBE), the mean absolute error was 0.41 eV (46% of the mean size) in rev-vdW-DF2, 0.50 (55%) in r²SCAN+rVV10, 0.35 (39%) in optB88-vdW and 0.16 (18%) in RPBE. On average rev-vdW-DF2 put the 7 from the gas 0.56 eV (77%) too low, the 5 splittings on the surface 0.29 eV (31%) too low and the 3 recombinations 0.28 eV (22%) too high. In rev-vdW-DF2, 29 differences between them of over 0.2 eV (0.87 on average) were 58% off, and 86% had the right sign. So rev-vdW-DF2 missed our pass mark (0.2 eV and 25%, with differences under 50% off and 85% right in sign). RPBE met it. Trends between faces are barely tested. No measured case had a halogen, a precursor or a large ligand, or was on Mo or a silicide.", "A random 162 steps were searched again on PET-MAD alone, about three times as hard and from another seed. In rev-vdW-DF2 its top was over 0.1 eV lower (about 14% of a typical barrier) in 24, and that much higher in 11. Only 10 of the lower ones were converged saddles that lead to the products, and those were at most 0.5 eV lower.", "As a test of the program alone, VASP made r²SCAN+rVV10 single points on the same structures for 1099 steps of smaller fragments without spin. Its barriers differed from our DFT code's by a mean 0.004 eV (0.6% of their mean size), and by at most 0.03."], "outcome": "The top is a saddle that was converged on DFT's forces, with a negative curvature along its mode. DFT relaxations from its two sides gave the structures before and after it. Those could stop at 0.05 eV/Å, so either may be a shelf and no true minimum.", "top_above_the_reactants_eV": {"rev-vdW-DF2": 1.08, "r²SCAN+rVV10": 1.16, "optB88-vdW": 1.05, "RPBE": 1.05, "range": "0.11 eV, 10% of their mean size (0.11 eV without RPBE)"}, "reaction_energy_eV": {"rev-vdW-DF2": 0.26, "r²SCAN+rVV10": 0.35, "optB88-vdW": 0.26, "RPBE": 0.17, "range": "0.18 eV, 69% of their mean size (0.09 eV without RPBE)", "signs": "agree"}, "rates": {"about": "By transition-state theory, at kT/h over the highest in free energy of the top and the two sides, with no tunnelling, diffusion or count of equivalent paths. Where two fragments meet, a constant is per site, and is to be multiplied by both coverages. The adsorbate's atoms vibrate harmonically on a rigid slab, with imaginary modes and those under 50 cm⁻¹ raised to that, which understates the entropy of what is loosely bound.", "°C": [200, 300, 400], "forward": {"rev-vdW-DF2_zero_point_change_to_the_top_eV": -0.08, "rev-vdW-DF2_prefactor_over_the_top_at_300_°C_per_s": "9.0e+12", "log10_rate_constant_per_s": {"rev-vdW-DF2": [2.2, 4.1, 5.5], "r²SCAN+rVV10": [1.3, 3.4, 4.9], "optB88-vdW": [2.5, 4.4, 5.7], "RPBE": [2.5, 4.4, 5.7], "range": [1.2, 1.0, 0.8], "range_without_RPBE": [1.2, 1.0, 0.8]}}, "backward": {"rev-vdW-DF2_zero_point_change_to_the_top_eV": 0.0, "rev-vdW-DF2_prefactor_over_the_top_at_300_°C_per_s": "4.8e+12", "log10_rate_constant_per_s": {"rev-vdW-DF2": [4.0, 5.5, 6.6], "r²SCAN+rVV10": [4.0, 5.6, 6.6], "optB88-vdW": [4.3, 5.8, 6.8], "RPBE": [3.3, 4.9, 6.1], "range": [1.0, 0.9, 0.7], "range_without_RPBE": [0.3, 0.3, 0.2]}}}, "in_rev-vdW-DF2": {"apart": {"OCHCC(O)O*": "O to 2 Ir (×2); C to 1 Ir; C to 2 Ir", "CHCC(O)O*": "C to 2 Ir (×2); O to 2 Ir", "O*": "O to 2 Ir"}, "along_the_path": {"before": {"eV_against_the_top_on_the_structures_mesh": -1.09, "parting_O1–C2_Å": 1.37, "bonded": "O to 2 Ir (×2); C to 1 Ir; C to 2 Ir"}, "top": {"eV_against_the_top_on_the_structures_mesh": 0.0, "parting_O1–C2_Å": 2.22, "bonded": "O to 2 Ir (×2); C to 1 Ir; C to 2 Ir"}, "after": {"eV_against_the_top_on_the_structures_mesh": -0.02, "parting_O1–C2_Å": 2.54, "bonded": "O to 2 Ir (×2); C to 1 Ir; C to 2 Ir"}}, "at_the_top": {"bonds_to_the_slab_Å": {"O1–Ir(s)": [1.95, 1.97], "C2–Ir(s)": [1.96], "C4–Ir(s)": [2.04, 2.18], "O6–Ir(s)": [2.12, 2.17]}, "own_bonds_Å": {"C2–H3": 1.09, "C2–C4": 1.39, "C4–C5": 1.5, "C5–O6": 1.4, "C5–O7": 1.2}, "bader_charge_e": -1.4, "bader_charges_e": {"O1": -0.75, "C2": -0.11, "H3": 0.15, "C4": -0.19, "C5": 1.5, "O6": -0.95, "O7": -1.07}, "work_function_eV": {"clean": 5.81, "with_it": 6.0}, "d_band_centre_of_the_bonded_atoms_when_clean_eV": -2.02, "largest_move_of_a_slab_atom_Å": 0.17, "wavenumbers_cm-1": "207i 71 139 218 280 298 308 356 403 475 553 580 660 716 747 803 942 973 1300 1741 3135", "structure_Å": "O1 0.00 0.00 1.42; C2 -2.00 0.85 1.89; H3 -1.58 1.31 2.78; C4 -2.93 -0.14 1.61; C5 -4.20 -0.26 2.41; O6 -5.34 -0.06 1.64; O7 -4.27 -0.50 3.58; Ir(s) 0.10 1.45 0.10; Ir(s) 0.04 -1.44 0.11; Ir(s) -2.66 1.45 0.14; Ir(s) -2.71 -1.45 0.06; Ir(s) -5.43 1.43 0.06; Ir(s) -5.44 -1.46 0.04"}}, "run_times": ["a search for a fragment's poses with the learned potential PET-MAD (87 atoms): 610 s on 16 vCPUs (Intel Xeon).", "a search for a step's saddles with the learned potential PET-MAD (87 atoms): 1,586 s on 16 vCPUs (Intel Xeon).", "rev-vdW-DF2 search for a saddle and its ends in our DFT code, with the learned potential PET-MAD choosing the steps (87 atoms): 1,292 s on 16 vCPUs (AMD EPYC).", "rev-vdW-DF2 relaxation of a slab in our DFT code (80 atoms): 58 s on 16 vCPUs (Intel Xeon).", "rev-vdW-DF2 single point on a slab in our DFT code, with a search for lower electronic states, 3 runs (80 to 87 atoms): 29 to 937 s each on 16 vCPUs (AMD EPYC, Intel Xeon).", "r²SCAN+rVV10 single point on a slab in our DFT code, with a search for lower electronic states, 2 runs (80 to 87 atoms): 193 to 439 s each on 16 vCPUs (AMD EPYC).", "optB88-vdW single point on a slab in our DFT code, with a search for lower electronic states, 2 runs (80 to 87 atoms): 49 to 154 s each on 16 vCPUs (AMD EPYC, Intel Xeon).", "RPBE single point on a slab in our DFT code, with a search for lower electronic states, 2 runs (80 to 87 atoms): 56 to 90 s each on 16 vCPUs (AMD EPYC).", "searches for saddles and their ends with a learned potential, and not DFT (87 atoms): 14 s on one shared H100.", "rev-vdW-DF2 force constants of an adsorbate by finite differences in our DFT code, 2 runs (87 atoms): 679 to 846 s each on 16 vCPUs (AMD EPYC, Intel Xeon)."]}